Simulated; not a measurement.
{"formula": "Hf3Zr4TiN8", "space_group": "R-3m", "property": "optical response and colour of a metal", "method": {"name": "r²SCAN", "program": "dft", "known_error": "In our tests on 21 metals, its reflectance near 633 nm missed the measured one by 4 percentage points in the median, but by 19 to 28 in copper, TiN and AuAl₂, and in an earlier test by 38 in VN."}, "notes": ["The spectrum is that of independent particles, without local fields or spin–orbit coupling. The free electrons' damping isn't calculated, but taken as 0.1 eV. The transitions between bands are smeared by 0.1 eV, and their lifetimes, which would smooth peaks and dips, are left out.", "A reflectance is a flat surface's at normal incidence, and the colour is that of its mirror reflection in daylight. They and ε are means over polarisations. The film is free-standing and has that mean ε, and the sunlight is AM1.5G. The sphere is far smaller than the wavelength, and a value for a range is a mean over photon energy.", "The lowest plasmon is taken as the first energy at which ε₁ rises through zero with an ε₂ under 2, or under 5 if that zero is sharp. The strongest peak of energy loss can lie far higher."], "values": {"unscreened_plasma_energy_of_free_electrons_eV": 7.25, "least_unscreened_plasma_energy_over_polarisations_eV": 7.05, "polarisation_of_plasmon_and_onset": "none, as they are those of the mean ε", "lowest_plasmon_eV": 3.27, "interband_onset_eV": null, "width_of_clear_window_above_plasmon_eV": 0.0, "reflectance_percent": {"450 nm": 73, "550 nm": 87, "633 nm": 89, "650 nm": 89}, "permittivity_at_633_nm": {"ε1": -14, "ε2": 3.3}, "interband_ε2": {"0.5 eV": 61, "0.75 eV": 16, "1 eV": 7.6, "1.25 eV": 4.2, "1.5 eV": 2.8, "2 eV": 2.5, "3 eV": 1.1, "5 eV": 4.1}, "plasmonic_quality_−ε1/ε2_at_633_nm": 4.2, "colour_CIELAB": {"L*": 95, "a*": -3, "b*": 11, "C*": 11}, "sunlight_absorbed_by_an_opaque_piece_percent": 14, "daylight_through_a_10_nm_film_percent": 61, "width_of_hyperbolic_range_eV": 0.0, "absorption_of_a_small_sphere_in_water_um2_per_um3": {"400 to 700 nm": 64, "700 to 1350 nm": 1.1}, "mean_interband_ε2_from_800_to_2500_nm": 13}, "structure": {"cell": {"a": 6.39, "c": 15.741}, "sites": [["Hf", "9d", 0.5, 0, 0.5], ["Zr", "3a", 0, 0, 0], ["Zr", "9e", 0.5, 0, 0], ["Ti", "3b", 0, 0, 0.5], ["N", "6c", 0, 0, 0.2466], ["N", "18h", 0.1653, 0.8347, 0.5794]], "relaxed_in": "r²SCAN", "starting_structure": "a calculated one from the Alexandria database"}, "ground_state": {"method": "r²SCAN", "program": "dft", "energy_above_hull_meV_per_atom": 56, "magnetic_order": "none"}, "notes_on_the_results": {"notes": ["The free electrons' plasma energy is 7.25 eV (7.3 across c and 7.0 along c). With the transitions between bands, the lowest plasmon lies at 3.27 eV, where the mean ε₁ rises through zero and ε₂, with the free electrons' part, is 1.3. By axis, the lowest plasmons are: 3.28 eV across c and 3.24 eV along c.", "The mean ε₂ of the transitions between bands is already over 1 at 0.3 eV, the lowest energy that is looked at, so no onset is given. It is over 1 at the plasmon, so no clear window, in which it would stay under 1, opens there.", "At 633 nm, depending on the polarisation, it reflects 91% across c and 86% along c, a contrast of 5 points.", "Between 0.5 and 5 eV, a small sphere of it in water absorbs with its most prominent peak at 2.78 eV, where its cross-section for each volume is 204 μm² per μm³ and ε is −3.4 + 1.4i. The sphere's plasmon needs ε₁ near −3.5 and a small ε₂."]}, "run_times": {"this_property": ["r²SCAN single point with independent-particle optics (16 atoms, 7×7×7 k-mesh, 192 bands, k·p interpolation between the k-points): 2.4 min on 4 vCPUs (AMD EPYC)."]}}